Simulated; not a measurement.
{"formula": "LaRh2GaSb", "space_group": "P4/nmm", "property": "relaxed structure and formation energy", "method": {"name": "r²SCAN", "program": "dft", "known_error": "On compounds other than oxides and halides in our tests, it missed measured formation enthalpies by 0.06 eV per atom and volumes by 1.6% on average. Its competing phases and elements may have used any of our builds. Put on one zero, their energies agreed within 0.13 meV per atom in nine of ten, but about one magnetic run in fifty ended in another state."}, "notes": ["A learned potential took the relaxation's first steps, and DFT finished it. No distortion of lower symmetry was looked for, except any that an order of spins or orbitals brings, so the crystal may be unstable against one.", "The values with spin–orbit coupling rest on a further run, with no atom moved. All the others leave it out.", "The hull is built from a list of measured and predicted phases of these elements, in the same method. Most of those were relaxed by a learned potential and then loosely by DFT, which in a few left the potential's cell as it was.", "In our tests the cohesive energies of 22 transition metals missed by 0.4 eV per atom on average, and a compound carries its elements' errors in proportion.", "The states at the Fermi level are averaged over about 0.1 eV.", "A label such as Rh1 counts that element's sites, in the structure's order.", "Our list of phases has no other structure of this formula, so none was compared."], "values": {"formation_energy_eV_per_atom": -0.915, "energy_above_hull_meV_per_atom": 50, "cohesive_energy_eV_per_atom": 4.95, "band_gap_eV": 0.0, "states_at_fermi_level_per_eV_per_atom": 0.87, "unenhanced_sommerfeld_coefficient_mJ_per_K2_per_mol_of_atoms": 2.04, "density_g_per_cm3": 8.8, "volume_Å3_per_atom": 20.23, "magnetic_order": "none", "formation_energy_with_spin_orbit_eV_per_atom": -0.913, "band_gap_with_spin_orbit_eV": 0.0, "states_at_fermi_level_with_spin_orbit_per_eV_per_atom": 0.86, "dimensions_of_bonding": 3, "is_polar": false, "nearest_neighbours_Å": {"Rh–Ga": 2.51, "Rh–Sb": 2.59, "La–Ga": 3.34}, "neighbours": {"La": "4 Ga at 3.34 Å, 4 Sb at 3.35 Å and 8 Rh (4 at 3.36 and 4 at 3.52 Å)", "Rh1": "4 Sb at 2.64 Å, 4 Rh at 3.09 Å and 4 La at 3.52 Å", "Rh2": "4 Ga at 2.51 Å, 1 Sb at 2.59 Å and 4 La at 3.36 Å", "Ga": "4 Rh at 2.51 Å, 4 Ga at 3.09 Å and 4 La at 3.34 Å", "Sb": "5 Rh (1 at 2.59 and 4 at 2.64 Å) and 4 La at 3.35 Å"}, "lowest_mixture_of_other_formulas": [{"formula": "LaRh3Ga2", "space_group": "P6/mmm", "share_of_atoms": 0.4, "formation_energy_eV_per_atom": -0.872, "structure_is_from": "the Materials Project"}, {"formula": "LaRh2Sb2", "space_group": "P4/nmm", "share_of_atoms": 0.333, "formation_energy_eV_per_atom": -0.944, "structure_is_by_analogy": true}, {"formula": "RhGa", "space_group": "Pm-3m", "share_of_atoms": 0.133, "formation_energy_eV_per_atom": -0.727, "structure_is_from": "the Materials Project"}, {"formula": "LaSb", "space_group": "Fm-3m", "share_of_atoms": 0.133, "formation_energy_eV_per_atom": -1.534, "structure_is_from": "the Materials Project"}], "energy_above_that_mixture_meV_per_atom": 50}, "structure": {"origin_choice": 2, "cell": {"a": 4.374, "c": 10.574}, "sites": [["La", "2c", 0.25, 0.25, 0.2608], ["Rh", "2a", 0.75, 0.25, 0], ["Rh", "2c", 0.25, 0.25, 0.6158], ["Ga", "2b", 0.75, 0.25, 0.5], ["Sb", "2c", 0.25, 0.25, 0.8608]], "relaxed_in": "r²SCAN", "before_relaxation": {"source": "a calculated one from the Open Quantum Materials Database", "space_group": "P4/nmm", "origin_choice": 2, "cell": {"a": 4.415, "c": 10.57}, "sites": [["La", "2c", 0.25, 0.25, 0.2584], ["Rh", "2a", 0.75, 0.25, 0], ["Rh", "2c", 0.25, 0.25, 0.615], ["Ga", "2b", 0.75, 0.25, 0.5], ["Sb", "2c", 0.25, 0.25, 0.8603]]}}, "notes_on_the_results": {"notes": ["The formation energy is relative to double hcp La, fcc Rh, α-Ga and rhombohedral Sb.", "No lower state came from starting with parallel or opposed spins."]}, "run_times": {"relaxation_and_ground_state": ["The learned potential PET-MAD, first guess at the structure, which DFT may not use (10 atoms): 10 s on 4 vCPUs (AMD EPYC).", "r²SCAN single point, 14 runs (10 atoms): from 11 s (192 k-points, light settings) to 36 s (192 k-points, spin-polarised, light settings) on 4 vCPUs (AMD EPYC), summing to 5.0 min.", "r²SCAN single point, 3 runs (20 atoms, spin-polarised, light settings): from 14 s (98 k-points) to 29 s (96 k-points) on 16 vCPUs (AMD EPYC), summing to 62 s.", "r²SCAN relaxation (10 atoms, 196 k-points, 5 steps): 8 s on 16 vCPUs (AMD EPYC).", "r²SCAN single point with band energies (10 atoms, 256 k-points, bands at 121 k-points): 10 s on 16 vCPUs (AMD EPYC).", "r²SCAN single point with density of states (10 atoms, 147 k-points, 1,176-point k-mesh for the density of states): 6 s on 16 vCPUs (AMD EPYC).", "r²SCAN+SOC single point with density of states (10 atoms, 147 k-points, 1,176-point k-mesh for the density of states): 28 s on 16 vCPUs (AMD EPYC).", "Together these used 51 vCPU-minutes."]}}